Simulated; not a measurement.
{"formula": "Ni(NO3)2", "space_group": "Pa-3", "property": "magnetic ground state among collinear orders", "method": {"name": "r²SCAN+U (U = 2.4 eV on Ni)", "program": "dft", "known_error": "On oxides and halides with a U in our tests, it told rightly whether a magnet has a net moment or is an antiferromagnet in 158 of 184, missed measured ordered moments by 0.3 μB on average, and gave an order to 10 of 11 that really have none. Its competing phases and elements may have used any of our builds. Put on one zero, their energies agreed within 0.13 meV per atom in nine of ten, but about one magnetic run in fifty ended in another state."}, "notes": ["The moments are spins alone, and a site's is that within a sphere whose radius is about 0.4 of its atom's shortest bond.", "In our tests on oxides of divalent Mn or Ni, the gap in r²SCAN with a U was mostly too narrow, by up to 1.8 eV."], "caution": "Some of these results are doubtful; see the notes after them.", "structure": {"cell": {"a": 7.409}, "sites": [["Ni", "4a", 0, 0, 0], ["N", "8c", 0.322, 0.322, 0.322], ["O", "24d", 0.0572, 0.7046, 0.3179]], "relaxed_in": "r²SCAN+U (U = 2.4 eV on Ni)", "starting_structure": "a calculated one from the Open Quantum Materials Database"}, "values": {"magnetic_order": "ferromagnetic", "kind_of_order_is_decided_in_this_method": false, "net_moment_μB_per_formula_unit": 2.0, "magnetisation_T": 0.23, "site_moments_μB": {"Ni": 1.73}, "list_of_orders": [{"order": "parallel spins", "energy_meV_per_magnetic_atom": 0}, {"order": "spins opposed in 1/3 of the Ni–Ni pairs at 5.24 Å and 1/3 at 7.41 Å", "energy_meV_per_magnetic_atom": 0.4}, {"order": "spins opposed in half of the Ni–Ni pairs at 5.24 Å and all at 7.41 Å", "energy_meV_per_magnetic_atom": 0.6}, {"order": "spins opposed in half of the Ni–Ni pairs at 5.24 Å and 2/3 at 7.41 Å", "energy_meV_per_magnetic_atom": 0.6}]}, "ground_state": {"method": "r²SCAN+U", "program": "dft", "energy_above_hull_meV_per_atom": 0}, "notes_on_the_results": {"notes": ["By their coarse meshes of k-points, the list's energies can be several meV off.", "The lowest orders that were compared lie within 1 meV per magnetic atom of each other, so in this method the crystal would order only below about 10 K, if at all, unless other pairs of spins couple more strongly.", "The magnetic order is undecided, since the lowest states are too close to rank with confidence. One of them has opposed spins and no net moment, and the values are for another.", "This is the lowest state found from eight collinear starts. The list's distances and energies, per Ni, are from rougher runs with fewer k-points, on the structure relaxed from parallel spins. With the full k-points, and relaxed only where that promised a gain, the best other state of short period (spins opposed in 2/3 of the pairs at 5.24 Å and none at 7.41 Å) lies 0.8 meV per Ni higher. An order that turns over less often, as with two layers up and two down, or unevenly, as with one spin in four, lies closer to parallel spins, at +0.4 meV per Ni with the full k-points, but isn't counted as the best other state. At least one more order whose period is longer than the shortest in its direction lies closer too, and isn't counted either. The gap depends on the order: in r²SCAN+U and on the same k-points, another state, with opposed spins and no net moment, has a gap that is 0.08 eV wider. In the rougher runs, an opposed order at +0.8 meV per Ni has a gap in r²SCAN+U that is 0.18 eV wider than parallel spins'. The list leaves out further states, from +0.6 up."]}}